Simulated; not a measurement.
{"formula": "Rb3Co2Br8", "space_group": "R-3m", "property": "orbital make-up of the electronic states", "method": {"name": "r²SCAN+U+rVV10 (U = 2.3 eV on Co), with Löwdin's projections of the states", "program": "our DFT code", "known_error": "In our tests on eleven compounds of Cr to Ni, VASP's U, which acts on other orbitals than our DFT code's, gave the d states 1 to 9 points more of the valence edge, in one made the lowest empty state another band's, and moved the d states' centre up by up to 0.4 eV and the anion's p down by up to 0.6 in the five where those were compared, while another choice of orbitals often changes a share by 10 to 60% of itself."}, "notes": ["Our DFT code projects the states on free atoms' orbitals, made orthogonal by Löwdin's method, and our own script averages over energy, so counts and shares are approximate.", "A shell's centre is the mean energy of the middle 80% of its filled states, over all its element's atoms, and its marks are the means around their 10% and 90% points. Its count includes its share of the bonds, so a formally empty shell has one too.", "Energies are from the Fermi level, and states are counted down to −12 eV, or −17 for Rb 4p and Br 4p. A shell may have gaps between its marks, so its centre is a mean and needn't be a level. Weight in a distant band can pull a mark far out, and the centre too.", "The U lowers the filled states of the shell that it acts on and raises the empty ones, so these figures depend on its size.", "Densities of states are of both spins, and are converged to about 5%, except beside narrow peaks and in dips. Those at the Fermi level are averaged over about 0.1 eV, so beside a steep edge they take in its tail.", "The empty d shell of Rb isn't projected on, though those of Ca, Sr and Ba are. So the other atoms' figures take in part of that weight, and can read up to about a fifth higher than they would beside one of those three.", "The rest of the states lies in shells that aren't named, such as most elements' outer s, or in no orbital, as between the atoms. Most metals' empty p shells aren't projected on, so their neighbours' counts and shares take in part of that weight.", "These states are calculated without spin–orbit coupling, which would split Br 4p and Rb 4p.", "The remaining notes are on the crystal's structure and ground state.", "r²SCAN+U+rVV10 can choose the wrong magnetic order, or give one to a crystal that really has none."], "caution": "The crystal's structure or ground state is in some doubt; see the notes after the results.", "values": {"filled_shells": {"Rb 4p": {"electrons_per_atom": 6.0, "centre_eV": -9.48, "lower_mark_eV": -9.5, "upper_mark_eV": -9.4}, "Co 3d": {"electrons_per_atom": 7.3, "centre_eV": -3.19, "lower_mark_eV": -4.7, "upper_mark_eV": -0.6}, "Br 4p": {"electrons_per_atom": 5.6, "centre_eV": -1.49, "lower_mark_eV": -3.2, "upper_mark_eV": -0.4}}, "states_at_the_fermi_level_per_eV_per_atom": 0.58, "mean_states_per_eV_per_atom_in_ranges_from_the_fermi_level": {"−1.5 to 0 eV": 1.4, "−0.3 to 0 eV": 0.75, "0 to 0.3 eV": 0.26, "0 to 1.5 eV": 0.052}, "shares_at_the_fermi_level_percent": {"Br 4p": 89, "Co 3d": 10, "the rest": 1}, "states_at_the_fermi_level_per_eV_per_atom_of_its_element": {"Co 3d": 0.37, "Br 4p": 0.84}}, "structure": {"cell": {"a": 7.26, "c": 28.613}, "sites": [["Rb", "3a", 0, 0, 0], ["Rb", "6c", 0, 0, 0.2065], ["Co", "6c", 0, 0, 0.4045], ["Br", "6c", 0, 0, 0.3218], ["Br", "18h", 0.1597, 0.8403, 0.1038]], "relaxed_in": "r²SCAN+U+rVV10 (U = 2.3 eV on Co)", "starting_structure": "a calculated one from the Alexandria database"}, "ground_state": {"method": "r²SCAN+U+rVV10", "program": "our DFT code", "energy_above_hull_meV_per_atom": 68, "magnetic_order": "ferromagnetic", "kind_of_order_is_decided_in_this_method": false}, "notes_on_the_results": {"notes": ["Within 1.5 eV of the Fermi level the density of states, per eV and atom and averaged over about 0.1 eV, is highest (1.95) at −0.50 eV. It stays above half of that from −1.53 to −0.23 eV, which reaches beyond those 1.5 eV. Within 1.5 eV of the Fermi level it is lowest (0.000) at the upper end of that range.", "The remaining notes are on the crystal's structure and ground state.", "The magnetic order is undecided, since the lowest states are too close to rank with confidence.", "The electrons with a U may settle in several states, and this is the lowest that a search found in this cell.", "The crystal comes out as a metal with its U, which suits insulators: a U favours moments, and an order of charges or orbitals that would open a gap can be missed."]}, "run_times": {"this_property": ["Our DFT code, r²SCAN+U+rVV10 single point with density of states (13 atoms, 6×6×6 k-mesh, 11×11×11 k-mesh for the density of states, spin-polarised): 59 s on 16 vCPUs (AMD EPYC)."]}}